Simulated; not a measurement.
{"formula": "Ho2CuGe6", "space_group": "Amm2", "property": "surface energy and work function", "of": {"face": "(0 1 1)", "terminations": ["half a plane of Ge, with Ge at 0.57 Å and Ge at 1.02 Å beneath it as cut", "half a plane of Ge, with Ho at 0.49 Å, Ge at 0.94 Å and Ge at 1.40 Å beneath it as cut"]}, "method": {"name": "r²SCAN on a slab", "program": "our DFT code", "known_error": "In our r²SCAN tests, work functions were 0.2 eV too low on average and up to 0.7 (37 faces of 16 crystals), and five elements' mean surface energies within 21% of measurement; compounds' are untested."}, "notes": ["The surface stress is rough: in our test on one face of a metal, it went from 0.8 to 1.9 N/m with the mesh and the thickness.", "The cut leaves half of one plane on each side, and a face that ends in a whole plane can have very different values.", "The cut breaks 16.0 Ho–Ge (2.97 to 3.34 Å), 11.4 Ge–Ge (2.51 to 2.85 Å), 4.6 Ho–Cu (3.08 Å) and 2.3 Cu–Ge (2.37 Å) bonds per nm², for the two new faces together.", "The slab's two sides differ, so its energy and stress are their means, and any pair of numbers is in the order of the terminations.", "The slab is bare and stoichiometric. A learned potential (PET-OMat) chose its cut and starting positions, from which r²SCAN relaxed it, with its middle held. A reconstruction may have been missed, and no other thickness was tried.", "The remaining notes are on the crystal's structure and ground state.", "Ho is calculated as trivalent, with its 4f electrons held in the core, so their moment and levels are left out. Its PAW file is pslibrary's, regenerated with an added f projector that was set by agreement with VASP."], "caution": "Some of these results are doubtful; see the notes after them.", "structure": {"cell": {"a": 4.061, "b": 3.996, "c": 21.221}, "sites": [["Ho", "2a", 0, 0, 0], ["Ho", "2a", 0, 0, 0.3343], ["Cu", "2b", 0.5, 0, 0.5553], ["Ge", "2a", 0, 0, 0.6152], ["Ge", "2a", 0, 0, 0.731], ["Ge", "2b", 0.5, 0, 0.1157], ["Ge", "2b", 0.5, 0, 0.232], ["Ge", "2b", 0.5, 0, 0.4469], ["Ge", "2b", 0.5, 0, 0.8753]], "relaxed_in": "r²SCAN", "starting_structure": "a calculated one from the Materials Project", "slab": {"atoms": 54, "thickness_A": 11.8, "surface_cell": {"a": 8.12, "b": 10.8, "gamma": 90.0}}}, "values": {"mean_surface_energy_J_per_m2": 0.93, "work_function_eV": [4.41, 3.84], "mean_tensile_surface_stress_averaged_over_directions_N_per_m": 1.1, "outer_atoms_move_out_from_slab_middle_A": [{"Ge": -0.18}, {"Ge": 0.01}]}, "ground_state": {"method": "r²SCAN", "program": "our DFT code", "energy_above_hull_meV_per_atom": 64, "magnetic_order_without_4f_moments": "none"}, "notes_on_the_results": {"notes": ["Relaxing forms new Ge–Ge bonds of 2.49 Å in place of severed ones.", "It moves Ge atoms by up to 1.9 Å, so the values are of a face that has rearranged, and may no longer end as it was cut.", "Another cut of this face gives 0.88 J/m², as the mean of its two sides."]}, "run_times": {"this_property": ["The learned potential PET-OMat, first guess at the structure, which DFT may not use (9 atoms): 6 s on 4 vCPUs (AMD EPYC).", "The learned potential PET-OMat, screening and relaxations of candidate slabs, 4 runs (at most 112 atoms): from 23 s (1 face) to 6.5 min (14 faces) on 16 vCPUs (AMD EPYC), summing to 9.1 min.", "Our DFT code, r²SCAN relaxation in a fixed cell, 5 runs (cell with vacuum): from 10 s (9 atoms, 90 k-points, 6 steps) to 3.8 min (54 atoms, 20 k-points, 7 steps) on 16 vCPUs, summing to 8.1 min.", "Our DFT code, r²SCAN single point, 7 runs: from 45 s (9 atoms, 1,344 k-points) to 4.2 min (54 atoms, 42 k-points, cell with vacuum) on 16 vCPUs (Intel Xeon), summing to 12 min.", "Our DFT code, r²SCAN single point, 2 runs (9 atoms, 196 k-points, cell with vacuum): 41 to 42 s each on 4 vCPUs (Intel Xeon).", "Together these used 8.0 vCPU-hours.", "These runs were for 5 cuts of its faces together."]}}